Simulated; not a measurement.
{"formula": "Fe2Ni3Pt2", "space_group": "C2/m", "property": "plasma frequency and Fermi velocity", "method": {"name": "r²SCAN", "program": "The DFT code and BoltzTraP2 26.3.1", "known_error": "In our tests on 28 metals, its plasma frequencies missed the measured ones by 13% in the median and were mostly too high, most of all in the magnets Fe and FeSn, at 1.7 and 2.6 times the measured."}, "notes": ["BoltzTraP2 interpolated the bands from 5330 irreducible k-points. The sums over the Fermi surface are at 300 K, without spin–orbit coupling. The plasma frequency is Drude's, unscreened. All electrons are taken to have one mean free path λ, which isn't calculated. Correlations that make electrons heavier are left out.", "These are the figures of the magnetic order that is given, and can change much with that order.", "The remaining notes are on the crystal's structure and ground state.", "r²SCAN puts the magnetic metals Cr, Fe and Co too low in energy beside many of their compounds, so one that has been made can seem unstable, most of all where that element is among its competing phases.", "r²SCAN can give a metal moments that are too large, or that the real one lacks, and can choose the wrong order."], "values": {"plasma_frequency_eV": 5.06, "rms_fermi_velocity_1e5_m_per_s": 3.7, "resistivity_times_mean_free_path_1e-16_ohm_m2": 10.1, "lowest_plasma_frequency_eV": 4.6, "highest_plasma_frequency_eV": 5.56, "resistivity_times_mean_free_path_along_best_axis_1e-16_ohm_m2": 8.26, "resistivity_times_mean_free_path_along_worst_axis_1e-16_ohm_m2": 12.9, "spin_polarisation_of_current_percent": 59}, "structure": {"cell": {"a": 8.304, "b": 3.643, "c": 5.831, "beta": 97.46}, "sites": [["Fe", "4i", 0.1418, 0, 0.4157], ["Ni", "2a", 0, 0, 0], ["Ni", "4i", 0.2894, 0, 0.8578], ["Pt", "4i", 0.4241, 0, 0.2785]], "relaxed_in": "r²SCAN", "starting_structure": "a calculated one from the Alexandria database"}, "ground_state": {"method": "r²SCAN", "program": "dft", "energy_above_hull_meV_per_atom": 76, "magnetic_order": "ferromagnetic"}, "notes_on_the_results": {"notes": ["The plasma frequency is 5.56 eV along a, 4.98 along b and 4.60 normal to the ab plane, with a root mean square of 5.06.", "The resistivity times λ is 8.26 × 10⁻¹⁶ Ω m² along a, 10.2 along b and 12.9 normal to the ab plane, with a harmonic mean of 10.1.", "The mean plasma frequency is 4.52 eV for the majority spin and 2.28 eV for the minority spin, which add in squares. In these sums the two spins have 0.15 and 0.75 states per eV and atom, with root-mean-square velocities of 8.15 and 1.83 × 10⁵ m/s. With one relaxation time, the current's spin polarisation is 59%, in favour of the majority spin."]}, "run_times": {"this_property": ["r²SCAN single point with band energies, 21 runs (7 atoms, 980 k-points, spin-polarised): from 20 s (bands at 449 k-points) to 33 s (bands at 484 k-points) on 16 vCPUs (AMD EPYC), summing to 10 min.", "BoltzTraP2, band interpolation and Boltzmann transport, 3 runs (7 atoms, 13 bands): from 31 s (239 irreducible k-points) to 52 s (1,796 irreducible k-points) on 4 vCPUs (AMD EPYC), summing to 2.0 min.", "BoltzTraP2, band interpolation and Boltzmann transport (7 atoms, 13 bands, 5,330 irreducible k-points): 93 s on 32 vCPUs (AMD EPYC).", "Together these used 3.7 vCPU-hours."]}}